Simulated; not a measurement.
{"formula": "Ca(SCN)2·4H2O", "space_group": "P3_221", "property": "refractive index and optical absorption", "method": {"name": "r²SCAN+rVV10 by independent particles, moved to HSE06's gap, without excitons, local fields, phonons or spin–orbit coupling", "program": "dft", "known_error": "In our tests on 54 crystals with direct gaps over 1.2 eV, it missed the refractive index measured below the gap by 3% on average, while Abbe numbers were about a quarter too high, and absorption near the edge was often only half the measured."}, "notes": ["Local fields would lower the index and the absorption most for light polarised perpendicular to its chains.", "The remaining notes are on the crystal's structure and ground state.", "The gap in r²SCAN+rVV10 is typically 20 to 30% too narrow, by our tests."], "values": {"refractive_index_at_long_wavelengths": 1.72, "electronic_permittivity": 2.94, "refractive_index_at_589_nm": 1.75, "refractive_index_at_589_nm_by_polarisation": {"across c": 1.76, "along c": 1.73}, "birefringence_at_long_wavelengths": 0.028, "birefringence_at_589_nm": 0.028, "abbe_number": 31, "onset_of_direct_absorption_at_1_per_μm_eV": 5.71, "onset_above_band_gap_eV": 0.05, "onset_of_direct_absorption_at_10_per_μm_eV": 6.03, "direct_absorption_at_589_nm_per_μm": 0, "efficiency_of_an_ideal_solar_cell_0.5_μm_thick_by_direct_absorption_percent": 0.0}, "structure": {"cell": {"a": 7.843, "c": 12.481}, "sites": [["Ca", "3a", 0.0017, 0, "2/3"], ["C", "6c", 0.2216, 0.7418, 0.782], ["O", "6c", 0.0154, 0.8167, 0.493], ["O", "6c", 0.0203, 0.3152, 0.6772], ["N", "6c", 0.1358, 0.7986, 0.7303], ["H", "6c", 0.0785, 0.423, 0.9622], ["H", "6c", 0.1002, 0.7917, 0.1552], ["H", "6c", 0.1159, 0.4331, 0.639], ["H", "6c", 0.1244, 0.7898, 0.4965], ["S", "6c", 0.3249, 0.66, 0.1915]], "relaxed_in": "r²SCAN+rVV10", "starting_structure": "a measured one from the Crystallography Open Database"}, "ground_state": {"method": "r²SCAN+rVV10", "program": "dft", "energy_above_hull_meV_per_atom": 120, "magnetic_order": "none"}, "notes_on_the_results": {"notes": ["Every transition is moved up by 0.85 eV, which makes the least direct gap 5.66 eV, as in HSE06. That is also its band gap.", "The transition across r²SCAN+rVV10's least direct gap, at Γ, is allowed: its Kane energy 2|p|²/m is 1.15 eV, as a mean over polarisations (0.00 across c and 3.4 along c).", "Some polarisation reaches 1 per μm at 5.66 eV, and at 5.84 eV all of them do, a spread of 0.18 eV. By axis, it is first reached at 5.84 eV across c and 5.66 eV along c.", "Up to 13 eV, the mean ε₂, smoothed, has peaks of 7.6 at 6.7 eV, 2.0 at 8.0 eV, 1.9 at 8.8 eV and 2.6 at 12.0 eV.", "The onsets share the error of HSE06's gap. In our tests on crystals other than halides to which it gave 4 to 6 eV, HSE06 missed 14 measured band gaps by 0.4 eV on average, nearly always too narrow, and 28 edges of absorption by as much, either way."]}, "run_times": {"this_property": ["HSE06 single point with band energies (57 atoms, 9 k-points, bands at 5 k-points): 72 s on 16 vCPUs (AMD EPYC).", "r²SCAN+rVV10 single point with independent-particle optics, 2 runs (57 atoms, 36 k-points): 34 s (1 k-point for the optics, 114 empty bands) and 4.1 min (166 empty bands) on 16 vCPUs (AMD EPYC).", "Together these used 93 vCPU-minutes."]}}